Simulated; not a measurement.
{"formula": "AgCr4SnSe8", "space_group": "F-43m", "property": "band gap", "method": {"name": "HSE06, without phonons or spin–orbit coupling", "program": "dft", "known_error": "In our tests HSE06 left no gap in two magnets that are measured to have one of about 1 eV or more."}, "notes": ["The calculation keeps the crystal's symmetry, so it could miss a gap that needs orbitals or charges to order, or atoms to pair.", "The remaining notes are on the crystal's structure and ground state.", "Without a U, r²SCAN can turn an insulating sulfide or selenide with moments into a metal, as r²SCAN did GaV₄S₈ in our tests, though most such metals had no gap in HSE06 either.", "r²SCAN can give a metal moments that are too large, or that the real one lacks, and can choose the wrong order."], "values": {"band_gap_eV": 0.0}, "structure": {"cell": {"a": 10.845}, "sites": [["Ag", "4a", 0, 0, 0], ["Cr", "16e", 0.6296, 0.6296, 0.6296], ["Sn", "4c", 0.25, 0.25, 0.25], ["Se", "16e", 0.3917, 0.3917, 0.3917], ["Se", "16e", 0.8612, 0.8612, 0.8612]], "relaxed_in": "r²SCAN", "starting_structure": "a guess, made by putting other elements into another crystal's structure, and relaxing or resizing it with learned potentials"}, "ground_state": {"method": "r²SCAN", "program": "dft", "energy_above_hull_meV_per_atom": 5, "band_gap_eV": 0.0, "band_gap_with_spin_orbit_eV": 0.0, "magnetic_order": "ferromagnetic"}, "notes_on_the_results": {"notes": ["It isn't counted as a half-metal in HSE06: the majority spin has a gap of 0.13 eV, but the Fermi level lies at or beyond its lower edge."]}, "run_times": {"this_property": ["HSE06 single point with band energies (14 atoms, 4×4×4 k-mesh, bands at 3 k-points, spin-polarised): 5.3 min on 16 vCPUs (AMD EPYC).", "HSE06 single point with band energies (14 atoms, 4×4×4 k-mesh, bands at 3 k-points, spin-polarised): 2.0 min on 32 vCPUs (AMD EPYC).", "PBEsol+U single point, 6 runs (14 atoms, 2×2×2 k-mesh, spin-polarised): 8 to 15 s each on 4 vCPUs (AMD EPYC), summing to 70 s.", "PBEsol+U search for the lowest filling of the orbitals (14 atoms, 2×2×2 k-mesh, spin-polarised, light settings): 2.1 min on 4 vCPUs (AMD EPYC).", "Together these used 2.7 vCPU-hours."]}}